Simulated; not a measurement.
{"formula": "Bi3AlO6", "space_group": "Cmc2_1", "property": "surface energy and band edges", "of": {"face": "(1 3 0)", "termination": "O, with Bi at 0.26 Å beneath it as cut"}, "method": {"name": "r²SCAN on a slab, with HSE06 for the band edges that are marked so", "program": "dft", "known_error": "In our tests on ten faces, ionisation energies were on average 0.4 eV off in HSE06 and 0.8 in r²SCAN, and up to 1.1 and 1.7 too low (MgO), and seven faces' affinities 0.3 and 0.4 eV off on average, and up to 0.9 and 1.2; the surface energy is untested."}, "notes": ["The cut breaks 9.6 Bi–O (2.19 to 2.64 Å) bonds per nm², besides 9.6 Bi–O (2.80 to 2.95 Å) contacts, for the two new faces together.", "The slab is bare and stoichiometric. A learned potential (PET-OMat) chose its cut and starting positions, from which r²SCAN relaxed it, with its middle held. A reconstruction may have been missed.", "The remaining notes are on the crystal's structure and ground state.", "With spin–orbit coupling a gap in r²SCAN is usually too narrow, so it needn't be nearer the real one than the gap without."], "caution": "Some of these results are doubtful; see the notes after them.", "structure": {"cell": {"a": 9.379, "b": 11.699, "c": 5.453}, "sites": [["Bi", "4a", 0, 0.1037, 0], ["Bi", "8b", 0.1919, 0.3851, -0.0128], ["Al", "4a", 0, 0.3031, 0.5456], ["O", "4a", 0, 0.2757, 0.2301], ["O", "4a", 0, 0.4387, 0.6906], ["O", "8b", 0.1574, 0.246, 0.6874], ["O", "8b", 0.1538, 0.028, 0.2507]], "relaxed_in": "r²SCAN", "starting_structure": "a calculated one from the Alexandria database", "slab": {"atoms": 100, "thickness_A": 18.0, "surface_cell": {"a": 5.45, "b": 15.24, "gamma": 90.0}}}, "values": {"surface_energy_J_per_m2": 0.42, "ionisation_energy_eV": 5.53, "electron_affinity_eV": 2.48, "ionisation_energy_hse06_eV": 5.98, "electron_affinity_hse06_eV": 2.28, "gap_at_face_eV": 3.05, "tensile_surface_stress_averaged_over_directions_N_per_m": 0.6, "outer_atoms_move_out_from_slab_middle_A": {"O": 0.17}}, "ground_state": {"method": "r²SCAN", "program": "dft", "energy_above_hull_meV_per_atom": 85, "magnetic_order": "none"}, "notes_on_the_results": {"notes": ["Relaxed in a learned potential, the crystal itself gains a little by distorting, which may have lowered this surface energy by up to 0.04 J/m².", "The surface stress isn't converged with thickness: a thinner slab gives 1.1 N/m.", "The values leave out spin–orbit coupling, which takes the crystal's gap from 3.05 to 2.51 eV, and can move both band edges.", "The remaining notes are on the crystal's structure and ground state.", "Without spin–orbit coupling, a wide gap in r²SCAN of an oxide of Bi is typically within about 10% of the measured edge of absorption."]}, "run_times": {"this_property": ["The learned potential PET-OMat, first guess at the structure, which DFT may not use (20 atoms): 12 s on 4 vCPUs (AMD EPYC).", "The learned potential PET-OMat, screening and relaxations of candidate slabs, 3 runs (at most 128 atoms): from 1.7 min (1 face) to 5.8 min (12 faces) on 16 vCPUs, summing to 12 min.", "r²SCAN relaxation in a fixed cell, 2 runs (9 k-points, cell with vacuum): 71 s (40 atoms, 9 steps) and 3.7 min (60 atoms, 12 steps) on 4 vCPUs.", "r²SCAN relaxation in a fixed cell, 4 runs (6 k-points, cell with vacuum): from 15 s (40 atoms, 8 steps) to 76 s (100 atoms, 8 steps) on 16 vCPUs (AMD EPYC), summing to 2.5 min.", "r²SCAN single point, 9 runs: from 18 s (20 atoms, 60 k-points) to 56 s (60 atoms, 12 k-points, cell with vacuum) on 4 vCPUs, summing to 4.9 min.", "r²SCAN single point, 3 runs (cell with vacuum): from 24 s (60 atoms, 12 k-points) to 60 s (100 atoms, 8 k-points) on 16 vCPUs (AMD EPYC), summing to 1.8 min.", "r²SCAN single point with band energies, 3 runs: from 8 s (20 atoms, 16 k-points, bands at 1 k-point) to 2.7 min (60 atoms, 12 k-points, bands at 22 k-points, cell with vacuum) on 4 vCPUs, summing to 3.2 min.", "r²SCAN single point with band energies, 2 runs (bands at 18 k-points, cell with vacuum): 60 s (60 atoms, 12 k-points) and 1.9 min (100 atoms, 8 k-points) on 16 vCPUs (AMD EPYC).", "HSE06 single point with band energies (20 atoms, 16 k-points, bands at 3 k-points): 32 s on 16 vCPUs (AMD EPYC).", "HSE06 single point, 3 runs (cell with vacuum): from 71 s (40 atoms, 6 k-points) to 1.7 min (60 atoms, 3 k-points) on 16 vCPUs (AMD EPYC), summing to 4.2 min.", "Together these used 7.2 vCPU-hours.", "These runs were for 3 cuts of its faces together."]}}